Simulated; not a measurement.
{"formula": "Ni3PtO6", "space_group": "P2_1/c", "property": "orbital make-up of the electronic states", "method": {"name": "r²SCAN+U (U = 2.4 eV on Ni), with Löwdin's projections of the states", "program": "our DFT code", "known_error": "In our tests on eleven compounds of Cr to Ni, VASP's U, which acts on other orbitals than our DFT code's, gave the d states 1 to 9 points more of the valence edge, in one made the lowest empty state another band's, and moved the d states' centre up by up to 0.4 eV and the anion's p down by up to 0.6 in the five where those were compared, while another choice of orbitals often changes a share by 10 to 60% of itself."}, "notes": ["Our DFT code projects the states on free atoms' orbitals, made orthogonal by Löwdin's method, and our own script averages over energy, so counts and shares are approximate.", "A shell's centre is the mean energy of the middle 80% of its filled states, over all its element's atoms, and its marks are the means around their 10% and 90% points. Its count includes its share of the bonds, so a formally empty shell has one too.", "What a shell has below the lowest energy that is counted, as in the 2s bands of N, O and F, is left out, so its count can be short.", "Energies are from the Fermi level, and states are counted down to −12 eV. A shell may have gaps between its marks, so its centre is a mean and needn't be a level. Weight in a distant band can pull a mark far out, and the centre too.", "The U lowers the filled states of the shell that it acts on and raises the empty ones, so these figures depend on its size.", "Densities of states are of both spins, and are converged to about 5%, except beside narrow peaks and in dips. Those at the Fermi level are averaged over about 0.1 eV, so beside a steep edge they take in its tail.", "The rest of the states lies in shells that aren't named, such as most elements' outer s, or in no orbital, as between the atoms. Most metals' empty p shells aren't projected on, so their neighbours' counts and shares take in part of that weight.", "These states are calculated without spin–orbit coupling, which would split Pt 5d.", "The remaining notes are on the crystal's structure and ground state.", "r²SCAN+U can choose the wrong magnetic order, or give one to a crystal that really has none."], "caution": "The crystal's structure or ground state is in some doubt; see the notes after the results.", "values": {"filled_shells": {"Ni 3d": {"electrons_per_atom": 8.1, "centre_eV": -3.37, "lower_mark_eV": -6.0, "upper_mark_eV": -1.5}, "Pt 5d": {"electrons_per_atom": 7.4, "centre_eV": -4.36, "lower_mark_eV": -7.4, "upper_mark_eV": -0.8}, "O 2p": {"electrons_per_atom": 5.0, "centre_eV": -3.79, "lower_mark_eV": -7.0, "upper_mark_eV": -0.9}}, "states_at_the_fermi_level_per_eV_per_atom": 0.31, "mean_states_per_eV_per_atom_in_ranges_from_the_fermi_level": {"−1.5 to 0 eV": 0.65, "−0.3 to 0 eV": 0.34, "0 to 0.3 eV": 0.33, "0 to 1.5 eV": 0.13}, "shares_at_the_fermi_level_percent": {"O 2p": 62, "Ni 3d": 20, "Pt 5d": 15, "the rest": 3}, "states_at_the_fermi_level_per_eV_per_atom_of_its_element": {"Ni 3d": 0.2, "Pt 5d": 0.46, "O 2p": 0.32}}, "structure": {"cell": {"a": 5.085, "b": 5.113, "c": 9.105, "beta": 123.36}, "sites": [["Ni", "2a", 0, 0, 0], ["Ni", "4e", 0.2009, 0.0566, 0.7032], ["Pt", "2d", 0.5, 0, 0.5], ["O", "4e", 0.1253, 0.1771, 0.4627], ["O", "4e", 0.1968, 0.6962, 0.39], ["O", "4e", 0.4151, 0.1029, 0.2687]], "relaxed_in": "r²SCAN+U (U = 2.4 eV on Ni)", "starting_structure": "a calculated one from the Alexandria database"}, "ground_state": {"method": "r²SCAN+U", "program": "our DFT code", "energy_above_hull_meV_per_atom": 102, "magnetic_order": "ferromagnetic"}, "notes_on_the_results": {"notes": ["Within 1.5 eV of the Fermi level the density of states, per eV and atom and averaged over about 0.1 eV, is highest (0.99) at the lower end of that range. Within 1.5 eV of the Fermi level it is lowest (0.000) at the upper end of that range.", "The remaining notes are on the crystal's structure and ground state.", "Another structure of this formula, one from Alexandria in space group R3, lies 85 meV per atom below the crystal.", "The electrons with a U may settle in several states, and this is the lowest that a search found in this cell.", "The crystal comes out as a metal with its U, which suits insulators: a U favours moments, and an order of charges or orbitals that would open a gap can be missed."]}, "run_times": {"this_property": ["Our DFT code, r²SCAN+U single point with density of states (20 atoms, 245 k-points, 1,521-point k-mesh for the density of states, spin-polarised): 2.8 min on 16 vCPUs (Intel Xeon)."]}}